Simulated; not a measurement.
{"formula": "SrAg2BiF8", "space_group": "P-1", "property": "surface energy and work function", "of": {"face": "(1 2 -2)", "termination": "SrAg2BiF8, with SrAg2BiF8 at 1.97 Å beneath it as cut"}, "method": {"name": "r²SCAN on a slab", "program": "dft", "known_error": "In our r²SCAN tests on four faces of Fe and Ni, work functions were 0.25 to 1.0 eV too low, and Fe's mean surface energy matched measurement; other magnets' are untested."}, "notes": ["The slab was started in the crystal's magnetic order, and no other was tried at the face.", "The surface stress is rough: in our test on one face of a metal, it went from 0.8 to 1.9 N/m with the mesh and the thickness.", "The moments are sizes, for each element's outermost atoms, however deep those lie. Each is within a sphere whose radius is about 0.4 of its atom's shortest bond, so a change in that bond at the face changes the value by that alone.", "The cut breaks 6.5 Ag–F (2.19 to 2.61 Å), 4.4 Bi–F (2.33 to 2.41 Å) and 4.4 Sr–F (2.47 to 2.54 Å) bonds per nm², besides 2.2 Ag–F (2.71 Å) contacts, for the two new faces together.", "The slab is bare and stoichiometric. A learned potential (PET-OMat) chose its cut and starting positions, from which r²SCAN relaxed it, with its middle held. A reconstruction may have been missed, and no other thickness was tried.", "The values leave out spin–orbit coupling.", "The remaining notes are on the crystal's structure and ground state.", "Without a U, r²SCAN can turn an insulating oxide or halide with moments into a metal.", "r²SCAN can give a metal moments that are too large, or that the real one lacks, and can choose the wrong order."], "caution": "The crystal's structure or ground state is in some doubt; see the notes after the results.", "values": {"surface_energy_J_per_m2": 0.47, "work_function_eV": 5.89, "tensile_surface_stress_averaged_over_directions_N_per_m": 0.5, "outer_atoms_move_out_from_slab_middle_A": {"F": {"least": -0.3, "greatest": 0.26}, "Ag": {"least": -0.2, "greatest": -0.01}, "Sr": -0.14, "Bi": -0.11}, "moment_within_spheres_of_topmost_atoms_μB": {"Ag": {"least": 0.1, "greatest": 0.45}}, "their_moment_within_spheres_in_the_crystal_μB": {"Ag": 0.33}}, "structure": {"cell": {"a": 4.069, "b": 5.599, "c": 7.982, "alpha": 85.32, "beta": 90.01, "gamma": 87}, "sites": [["Ag", "2i", 0.4927, 0.4965, 0.2446], ["Sr", "1a", 0, 0, 0], ["Bi", "1b", 0, 0, 0.5], ["F", "2i", 0.0287, 0.7571, 0.7518], ["F", "2i", 0.0318, 0.7519, 0.2809], ["F", "2i", 0.4773, 0.2362, 0.4773], ["F", "2i", 0.4791, 0.2548, 0.98]], "relaxed_in": "r²SCAN", "starting_structure": "a calculated one from the Alexandria database", "slab": {"atoms": 72, "thickness_A": 11.8, "surface_cell": {"a": 9.63, "b": 10.12, "gamma": 70.4}}}, "ground_state": {"method": "r²SCAN", "program": "dft", "energy_above_hull_meV_per_atom": 37, "magnetic_order": "ferromagnetic", "kind_of_order_is_decided_in_this_method": false}, "notes_on_the_results": {"notes": ["The remaining notes are on the crystal's structure and ground state.", "The magnetic order is undecided, since the lowest states are too close to rank with confidence.", "The ground state's Fermi level lies about 0.2 eV above a gap of about 0.4 eV, with 1 electron between them for every 12 atoms, and about 0.2 eV below a gap of about 3.6 eV, with 1 hole between them for every 12 atoms."]}, "run_times": {"this_property": ["The learned potential PET-OMat, first guess at the structure, which DFT may not use (12 atoms): 9 s on 4 vCPUs (AMD EPYC).", "The learned potential PET-OMat, screening and relaxations of candidate slabs, 3 runs (at most 96 atoms): from 59 s (1 face) to 6.8 min (16 faces) on 16 vCPUs, summing to 9.5 min.", "r²SCAN relaxation in a fixed cell, 3 runs (spin-polarised, cell with vacuum): from 3.1 min (48 atoms, 27 k-points, 7 steps) to 7.1 min (72 atoms, 16 k-points, 11 steps) on 16 vCPUs (AMD EPYC), summing to 17 min.", "r²SCAN single point, 6 runs (spin-polarised): from 57 s (12 atoms, 1,188 k-points) to 5.1 min (72 atoms, 36 k-points, cell with vacuum) on 16 vCPUs (AMD EPYC), summing to 17 min.", "r²SCAN single point with band energies (48 atoms, 70 k-points, bands at 26 k-points, spin-polarised, cell with vacuum): 4.5 min on 16 vCPUs (AMD EPYC).", "Together these used 13 vCPU-hours.", "These runs were for 3 cuts of its faces together."]}}